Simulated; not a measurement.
{"formula": "YAl2N3", "space_group": "Cmc2_1", "property": "Pockels effect", "method": {"name": "r²SCAN perturbation theory for χ⁽²⁾, the Raman tensors, the Born charges and the vibrations at Γ, in a clamped cell at 0 K and at low optical frequency", "program": "The DFT code, with our own scripts for combining those by Veithen, Gonze and Ghosez's formula", "known_error": "In our tests on ten bulk crystals with gaps over 1.5 eV in r²SCAN, a main entry was typically 16% from the measured one and 0.6 to 1.3 times it, but three or four times off against films of AlN and GaN, and other entries were rougher."}, "notes": ["r is in Voigt's notation, with x, y and z along a, b and c. Symmetry gives the entries that aren't listed, and all change sign in the inverted crystal.", "Each largest value is over all polarisations of the light and directions of the field. The field's sense, which isn't given, is the one that makes r positive, and its parts' signs follow that.", "A field E changes the refractive index n by −n³rE/2.", "The remaining notes are on the crystal's structure and ground state.", "The gap in r²SCAN is typically 20 to 30% too narrow, by our tests."], "structure": {"cell": {"a": 10.126, "b": 5.737, "c": 5.126}, "sites": [["Y", "4a", 0, 0.1934, 0], ["Al", "8b", 0.1756, 0.3348, 0.4737], ["N", "4a", 0, 0.2114, 0.5281], ["N", "8b", 0.1942, 0.3622, 0.1092]], "relaxed_in": "r²SCAN", "starting_structure": "a calculated one from the Materials Project"}, "values": {"largest_r_pm_per_V": 1.12, "largest_n3r_pm_per_V": 12.6, "largest_n3r_over_the_permittivity_along_the_field_pm_per_V": 0.77, "of_the_largest_r": {"light_polarised": "along c", "field": "along c", "electrons_part_pm_per_V": 0.56, "ions_part_pm_per_V": 0.57, "clamped_permittivity_along_the_field": 16.4, "vibrations_that_give_most": [{"frequency_cm-1": 657, "part_pm_per_V": -0.59, "kinetic_energy": "71% on N and 29% on Al"}, {"frequency_cm-1": 182, "part_pm_per_V": 0.4, "kinetic_energy": "58% on Y, 22% on N and 20% on Al"}, {"frequency_cm-1": 171, "part_pm_per_V": 0.33, "kinetic_energy": "69% on Y, 18% on Al and 13% on N"}]}, "r_pm_per_V": {"r33": 1.12, "r13": -0.81, "r23": -0.64, "r51": -0.53, "r42": -0.14}, "electrons_parts_pm_per_V": {"r33": 0.56, "r13": -0.44, "r23": -0.39, "r51": -0.45, "r42": -0.39}, "ions_parts_pm_per_V": {"r33": 0.57, "r13": -0.36, "r23": -0.25, "r51": -0.07, "r42": 0.24}, "refractive_indices_for_light_polarised": {"along a": 2.265, "along b": 2.237, "along c": 2.241}}, "ground_state": {"method": "r²SCAN", "program": "dft", "energy_above_hull_meV_per_atom": 99, "magnetic_order": "none"}, "notes_on_the_results": {"notes": ["The electrons' response keeps r²SCAN's own gap, which is about 2.6 eV on its k-mesh, though a mesh can miss the band edges. The cell is clamped, as above its acoustic resonances, so the part that a piezoelectric strain adds is left out.", "The product n³r is largest for about the same light and field as r.", "The ratio of n³r to the clamped permittivity along the field is largest for about the same light and field as r."]}, "run_times": {"this_property": ["r²SCAN DFPT Raman tensors and χ⁽²⁾ with their ground state (12 atoms, 80 k-points, further k-points of its own for the field's response): 36 s on 16 vCPUs (AMD EPYC).", "r²SCAN DFPT Γ-point phonons, permittivity and Born charges with their ground state (12 atoms, 96 k-points, further k-points of its own for the field's response): 20 s on 16 vCPUs (AMD EPYC).", "Together these used 15 vCPU-minutes."]}}